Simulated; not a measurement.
{"formula": "VIr2Pd", "space_group": "Ama2", "property": "optical response and colour of a metal", "method": {"name": "r²SCAN", "program": "dft", "known_error": "In our tests on 21 metals, its reflectance near 633 nm missed the measured one by 4 percentage points in the median, but by 19 to 28 in copper, TiN and AuAl₂, and in an earlier test by 38 in VN."}, "notes": ["The spectrum is that of independent particles, without local fields or spin–orbit coupling. The free electrons' damping isn't calculated, but taken as 0.1 eV. The transitions between bands are smeared by 0.1 eV, and their lifetimes, which would smooth peaks and dips, are left out.", "A reflectance is a flat surface's at normal incidence, and the colour is that of its mirror reflection in daylight. They and ε are means over polarisations. The film is free-standing and has that mean ε, and the sunlight is AM1.5G. The sphere is far smaller than the wavelength, and a value for a range is a mean over photon energy.", "The lowest plasmon is taken as the first energy at which ε₁ rises through zero with an ε₂ under 2, or under 5 if that zero is sharp."], "values": {"unscreened_plasma_energy_of_free_electrons_eV": 3.77, "least_unscreened_plasma_energy_over_polarisations_eV": 3.08, "polarisation_of_plasmon_and_onset": "along c", "lowest_plasmon_eV": null, "interband_onset_eV": null, "reflectance_percent": {"450 nm": 70, "550 nm": 68, "633 nm": 65, "650 nm": 65}, "permittivity_at_633_nm": {"ε1": 9.6, "ε2": 50}, "interband_ε2": {"0.5 eV": 89, "0.75 eV": 62, "1 eV": 54, "1.25 eV": 49, "1.5 eV": 49, "2 eV": 51, "3 eV": 28, "5 eV": 8.6}, "colour_CIELAB": {"L*": 86, "a*": -1, "b*": -2, "C*": 2}, "sunlight_absorbed_by_an_opaque_piece_percent": 33, "daylight_through_a_10_nm_film_percent": 7, "width_of_hyperbolic_range_eV": 0.0, "absorption_of_a_small_sphere_in_water_um2_per_um3": {"400 to 700 nm": 6.3, "700 to 1350 nm": 2.5}, "mean_interband_ε2_from_800_to_2500_nm": 58}, "structure": {"cell": {"a": 4.342, "b": 9.452, "c": 5.423}, "sites": [["V", "4b", 0.25, 0.1708, 0], ["Ir", "4b", 0.25, 0.1694, 0.4949], ["Ir", "4b", 0.25, 0.4179, 0.7469], ["Pd", "4b", 0.25, 0.4171, 0.2514]], "relaxed_in": "r²SCAN", "starting_structure": "a calculated one from the Open Quantum Materials Database"}, "ground_state": {"method": "r²SCAN", "program": "dft", "energy_above_hull_meV_per_atom": 84, "magnetic_order": "none"}, "notes_on_the_results": {"notes": ["The free electrons' plasma energy is 3.77 eV (3.1 along a, 3.9 along b and 4.2 along c). The plasmon is given for light polarised along c, where the crystal conducts best. That polarisation's ε₁ first rises through zero at 0.86 eV, but with an ε₂ of 54 that is too damped to count as a plasmon. That polarisation has no plasmon up to 24 eV.", "For light polarised along c, the ε₂ of the transitions between bands is already over 1 at 0.3 eV, the lowest energy that is looked at, so no onset is given.", "At 633 nm, depending on the polarisation, it reflects 68% along a, 64% along b and 63% along c, a contrast of 5 points.", "The absorption of a small sphere of it in water has no strong, clear peak between 0.5 and 5 eV, but rises to 53 μm² per μm³ by 5 eV. The sphere's plasmon needs ε₁ near −3.5 and a small ε₂.", "From 0.42 eV to 0.85 eV, ε₁ is negative for one polarisation and positive for another, and that is the widest of several such stretches. But to count as hyperbolic it has to be larger in size than ε₂ in both, and no such range is 0.05 eV wide. Within that stretch it comes nearest at 0.48 eV, where ε is −15 + 108i along a, 14 + 96i along b and −13 + 103i along c."]}, "run_times": {"this_property": ["r²SCAN single point with independent-particle optics (8 atoms, 576 k-points, 288-point k-mesh for the optics, 141 bands, k·p interpolation between the k-points): 1.9 min on 4 vCPUs (AMD EPYC)."]}}